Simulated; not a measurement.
{"formula": "TlMgSbCl6", "space_group": "P312", "property": "refractive index and optical absorption", "method": {"name": "r²SCAN+rVV10 by independent particles, moved to HSE06's gap, without excitons, local fields, phonons or spin–orbit coupling", "program": "dft", "known_error": "In our tests on 54 crystals with direct gaps over 1.2 eV, it missed the refractive index measured below the gap by 3% on average, while Abbe numbers were about a quarter too high, and absorption near the edge was often only half the measured."}, "notes": ["If p, d or f levels of Tl and Sb form a band edge, spin–orbit coupling mixes them, which can shrink the spread between polarisations.", "The onsets share the error of HSE06's gap. In our tests on ten halides of Tl or Pb, HSE06 without spin–orbit coupling missed the measured gap by 0.3 eV on average, either way.", "In our tests on five halides of Tl or Pb, HSE06's gap with the coupling was 0.4 to 1.0 eV narrower than the measured one.", "The remaining notes are on the crystal's structure and ground state.", "Without spin–orbit coupling, the gap in r²SCAN+rVV10 of a halide of Tl or Pb is typically about 10% too narrow.", "With spin–orbit coupling a gap in r²SCAN+rVV10 is usually too narrow, so it needn't be nearer the real one than the gap without."], "caution": "Some of these results are doubtful; see the notes after them.", "structure": {"cell": {"a": 6.724, "c": 6.774}, "sites": [["Tl", "1a", 0, 0, 0], ["Mg", "1d", "1/3", "2/3", 0.5], ["Sb", "1f", "2/3", "1/3", 0.5], ["Cl", "6l", 0.0172, 0.3813, 0.7179]], "relaxed_in": "r²SCAN+rVV10", "starting_structure": "a calculated one from the Alexandria database"}, "values": {"refractive_index_at_long_wavelengths": 1.96, "electronic_permittivity": 3.85, "refractive_index_at_589_nm": 2.04, "refractive_index_at_589_nm_by_polarisation": {"across c": 2.05, "along c": 2.03}, "birefringence_at_long_wavelengths": 0.017, "birefringence_at_589_nm": 0.016, "abbe_number": 16, "onset_of_direct_absorption_at_1_per_μm_eV": 3.95, "onset_above_band_gap_eV": 0.1, "onset_of_direct_absorption_at_10_per_μm_eV": 4.1, "direct_absorption_at_589_nm_per_μm": 0, "efficiency_of_an_ideal_solar_cell_0.5_μm_thick_by_direct_absorption_percent": 0.0}, "ground_state": {"method": "r²SCAN+rVV10", "program": "dft", "energy_above_hull_meV_per_atom": 50, "magnetic_order": "none"}, "notes_on_the_results": {"notes": ["Every transition is moved up by 0.50 eV, which makes the least direct gap 3.92 eV, as in HSE06. The band gap in HSE06 is 3.85 eV, and without phonons nothing is absorbed between the two.", "The transition across r²SCAN+rVV10's least direct gap, at Γ, is allowed: its Kane energy 2|p|²/m is 1.38 eV, as a mean over polarisations (0.00 across c and 4.1 along c).", "Some polarisation reaches 1 per μm at 3.92 eV, and at 4.04 eV all of them do, a spread of 0.11 eV. By axis, it is first reached at 4.04 eV across c and 3.92 eV along c.", "Up to 11 eV, the mean ε₂, smoothed by 0.1 eV, has peaks of 5.4 at 4.7 eV, 6.3 at 6.6 eV and 3.0 at 8.0 eV.", "Spin–orbit coupling, which is left out, narrows the least direct gap by 0.13 eV, and may move the onsets by as much."]}, "run_times": {"this_property": ["HSE06 single point with band energies (9 atoms, 3×3×3 k-mesh, bands at 6 k-points): 33 s on 16 vCPUs (Intel Xeon).", "r²SCAN+rVV10 single point with independent-particle optics (9 atoms, 81 k-points, 88 bands, k·p interpolation between the k-points): 66 s on 4 vCPUs (Intel Xeon).", "r²SCAN+rVV10 single point with independent-particle optics (9 atoms, 81 k-points, 1 k-point for the optics, 21 empty bands): 40 s on 4 vCPUs (Intel Xeon).", "Together these used 16 vCPU-minutes."]}}